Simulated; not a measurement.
{"formula": "BaCa4", "space_group": "I4/m", "property": "Bader charges", "method": {"name": "r²SCAN, with Bader's analysis of the density", "program": "our DFT code", "known_error": "In our tests on over 100 crystals, our DFT code's and VASP's mean charges of an element differed by 0.01 e in the median, and by about 0.3 e at most, in perchlorates, where our DFT code's match a calculation with all the electrons."}, "notes": ["A Bader charge is not an oxidation state: in a salt it's usually smaller, and in an alloy it also counts how the atoms share the space.", "Our own script averages the atoms' charges, and gives any maximum of the density on a bond between two like atoms of a non-metal or metalloid to those atoms.", "Electrons between the atoms, as in an electride, count as an atom's unless the density has a maximum there."], "values": {"mean_charges_e": {"Ba": 0.56, "Ca": -0.14}, "mean_basin_volumes_Å3": {"Ba": 44.1, "Ca": 48.0}}, "structure": {"cell": {"a": 9.04, "c": 5.784}, "sites": [["Ba", "2a", 0, 0, 0], ["Ca", "8h", 0.1956, 0.4064, 0]], "relaxed_in": "r²SCAN", "starting_structure": "a calculated one from the Alexandria database"}, "ground_state": {"method": "r²SCAN", "program": "our DFT code", "energy_above_hull_meV_per_atom": 31, "magnetic_order": "none"}, "notes_on_the_results": {"notes": ["The remaining notes are on the crystal's structure and ground state.", "Another structure of this formula, one built by analogy with a form of BaSr₄, in space group R-3m, lies 9 meV per atom below the crystal."]}, "run_times": {"this_property": ["Our DFT code, r²SCAN single point with Bader charges (5 atoms, 360 k-points): 14 s on 4 vCPUs (AMD EPYC)."]}}